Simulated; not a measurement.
{"formula": "Na2MgSe2", "space_group": "Ibam", "property": "band gap under pressure", "method": {"name": "r²SCAN+rVV10, from cells of slightly less and more volume with the shape and atoms relaxed, at 0 K", "program": "dft", "known_error": "In our tests of r²SCAN on nine mostly stiff crystals without moments, the gap's dE/d ln V was on average 1.0 eV from the measured one and its dE/dP 7 meV per GPa, though a soft crystal's error per GPa can be many times that."}, "notes": ["The remaining notes are on the crystal's structure and ground state.", "The gap in r²SCAN+rVV10 is typically 20 to 30% too narrow, by our tests."], "values": {"gap_slope_with_pressure_meV_per_GPa": 115, "gap_slope_with_log_volume_eV": -3.23, "least_direct_gap_slope_with_log_volume_eV": -3.23, "hydrostatic_bulk_modulus_GPa": 28.0}, "structure": {"cell": {"a": 6.982, "b": 11.354, "c": 6.284}, "sites": [["Na", "8j", 0.1368, 0.3587, 0], ["Mg", "4a", 0, 0, 0.25], ["Se", "8j", 0.2246, 0.1127, 0]], "relaxed_in": "r²SCAN+rVV10", "starting_structure": "a calculated one, made by putting other elements into a structure from the Materials Project or the Crystallography Open Database and relaxing it with the learned potential PET-OMat"}, "ground_state": {"method": "r²SCAN+rVV10", "program": "dft", "energy_above_hull_meV_per_atom": 31, "band_gap_eV": 2.84, "magnetic_order": "none"}, "notes_on_the_results": {"notes": ["With 2% less and more volume (steps of 0.02 in ln V), and the shape and atoms relaxed, the pressure changes by +0.59 and −0.53 GPa, which is a bulk modulus of 28.0 GPa. Each 1% of volume changes a by 0.30%, b by 0.21% and c by 0.49%.", "The r²SCAN+rVV10 gap changes by +66 meV when squeezed and by −63 meV when stretched, so dE/d ln V is −3.23 eV and dE/dP is 115.4 meV per GPa.", "The gap stays direct, so the least direct gap has nearly the same slope.", "The remaining notes are on the crystal's structure and ground state.", "The crystal lies 31 meV per atom above another structure of this formula, one from our own calculations in space group P2_1/c."]}, "run_times": {"this_property": ["r²SCAN+rVV10 relaxation in a fixed cell, 6 runs (10 atoms, 144 k-points): from 4 s to 19 s (both of those: 1 step) on 16 vCPUs, summing to 76 s.", "r²SCAN+rVV10 single point with band energies, 3 runs (10 atoms): from 7 s (32 k-points, bands at 37 k-points) to 15 s (48 k-points, bands at 46 k-points) on 4 vCPUs (Intel Xeon), summing to 30 s.", "Together these used 22 vCPU-minutes."]}}